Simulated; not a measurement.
{"formula": "Mg2GaPN4", "space_group": "Pmn2_1", "property": "point defect", "of": {"defect": "Dy on Mg's site"}, "method": {"name": "HSE06 supercell at one k-point, with the atoms held where r²SCAN left them after a search in PBEsol, and corrected for its size, with the 4f electrons of Dy held in the core, as many as Dy³⁺ has", "program": "VASP 6.6.1, with our DFT code for the band gap and the permittivities, and pydefect 0.10.1 for the correction", "known_error": "This sort of defect wasn't checked systematically, but donors' levels deeper than 0.1 eV were 0.3 eV from measured ones on average, and anion vacancies' 0.5 eV; any level at which the 4f shell of Dy gains or loses an electron is missing, and so is any charge that needs one."}, "notes": ["Charges from +1 to −1 were calculated, in a supercell of 64 atoms whose images lie 9.8 Å apart. There, at one mean-value k-point, away from Γ, VASP relaxed twelve defect structures with PBEsol, and then, with r²SCAN, the best at each charge that the defect held. A relaxation stops, often at its first step in the second functional, once it is predicted to gain under 4 meV more in the first or 8 meV in the second, and that gain is counted. One that runs out of steps may have up to 50 meV left. The size correction (after Kumagai and Oba) uses a static permittivity of 7.3 to 9.7 by axis.", "The 4f electrons of Dy are held in the core, so any band edge, level or trapping that they would bring is left out.", "This Dy has its usual valence at a charge of +1, so at −1 the last electrons may be trapped on the host's atoms beside it. Only the nearest neighbours are listed, so longer bonds may be left out.", "The remaining notes are on the crystal's structure and ground state.", "The gap in r²SCAN is typically 20 to 30% too narrow, by our tests."], "caution": "Some of these results are doubtful; see the notes after them.", "values": {"host_band_gap_eV": 4.05, "stable_charges": null, "transition_levels": [{"charges": "+1/-1", "above_valence_band_eV": null, "below_conduction_band_eV": null}]}, "structure": {"cell": {"a": 6.144, "b": 5.633, "c": 5.075}, "sites": [["Mg", "4b", 0.2479, 0.171, 0], ["Ga", "2a", 0, 0.3542, 0.4933], ["P", "2a", 0, 0.6644, 0.9904], ["N", "2a", 0, 0.3924, 0.1112], ["N", "2a", 0, 0.6553, 0.667], ["N", "4b", 0.2226, 0.8126, 0.089]], "relaxed_in": "r²SCAN", "starting_structure": "a calculated one from the Alexandria database"}, "ground_state": {"method": "r²SCAN", "program": "our DFT code", "energy_above_hull_meV_per_atom": 34, "magnetic_order": "none"}, "notes_on_the_results": {"notes": ["VASP then ran HSE06 on four of the defect's structures and on the perfect cell, with the atoms held. Those are the states that were stable in r²SCAN or might become so, and the hybrid hasn't tested any other charge. The valence-band top is the perfect cell's highest level, moved by r²SCAN's step from its k-point to the true top, and the gap of 4.0 eV is HSE06's by our DFT code.", "As the Fermi level rises through the gap, the defect's charge seems to go from +1 to −1. (+1/−1) isn't settled: at a charge of 0, the study in r²SCAN, with self-interaction taken out, traps its electron, and the hybrid binds it less than that study does, and by under 0.6 eV if at all, on a structure from that study. Whatever that state's energy, the charges +1 and −1 cross 3.58 eV above the valence-band top and 0.47 eV below the conduction-band bottom, so the donor level is at least that deep. The charge of −1 may not be stable at all, since the state at a charge of 0 may lie lower.", "Counting from the valence-band top, the study from r²SCAN's energies, in the same gap, has (+1/−1) at 3.57 eV.", "At a charge of +1, it has 4 N at 2.15 to 2.25 Å, where Mg had 4 N at 2.02 to 2.10 Å. At a charge of −1, it has 4 N at 2.15 to 2.26 Å, where Mg had 4 N at 2.02 to 2.10 Å, and one N atom has moved 1.2 Å off its site.", "These further numbers aren't settled. A state at a charge of 0 isn't counted, since a carrier is bound less than in r²SCAN with its self-interaction taken out. If it is counted, then by HSE06's own states, at +1, 0 and −1, the metastable (+1/0) lies 0.19 eV below the conduction-band bottom.", "HSE06 often makes so wide a gap too narrow, by a few tenths of an eV or, in the widest, by over 2 eV, so levels may lie further from one edge or both than is given, and one just inside the true gap may be missed."]}, "run_times": {"this_property": ["Our DFT code, r²SCAN single point (16 atoms, 54 k-points): 19 s on 4 vCPUs (Intel Xeon Platinum 8375C).", "Our DFT code, HSE06 single point with band energies (16 atoms, 36 k-points, bands at 1 k-point): 40 s on 16 vCPUs (AMD EPYC).", "Our DFT code, r²SCAN single point with band energies (16 atoms, 108 k-points, bands at 4 k-points): 10 s on 4 vCPUs (Intel Xeon 6975P-C).", "Our DFT code, r²SCAN DFPT Γ-point phonons, permittivity and Born charges with their ground state (16 atoms, 54 k-points, further k-points of its own for the field's response): 47 s on 16 vCPUs (AMD EPYC).", "pydefect, finite-size charge corrections, 17 runs: 2 to 3 s each on 4 vCPUs (AMD EPYC), summing to 45 s.", "Its runs, timed or not, include those on the perfect crystal, and the semilocal search for the defect's structures."]}}